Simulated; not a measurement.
{"formula": "Zn4SeS3", "space_group": "P-43m", "property": "a dopant's or impurity's charge states, levels and formation energy", "of": {"defect": "F on Se's site"}, "series": ["Guests on Se's site in Zn4SeS3 (P-43m)", "F on Se's site in different crystals"], "results": {"r²SCAN": {"method": {"name": "r²SCAN supercell at one k-point, searched from several starting structures in PBEsol, corrected for its size, and set against HSE06's band edges, with the energies of the states that are stable or nearly so from a larger supercell of 96 atoms", "program": "VASP 6.6.1 for the supercells and the alignment of the band edges, and our DFT code for the host's permittivities, gap in HSE06 and competing phases, with our own scripts for the search, the relaxations and the size correction", "known_error": "As it's run here, 16 levels of single donors were 0.12 eV from measured ones on average, or 39% of their mean depth. It gave no value for 4 more, which may be the harder ones. The tests of the method as it's run here weren't blind: the calculation, and our rules for which values count, were refined after results on those cases had been seen, though nothing was fitted to them. With earlier builds and no larger supercell, a blind test missed our pass mark on 20 donors, whose depths were 0.15 eV from measured ones on average (75% of the mean depth). Formation energies were checked only for 8 interstitial 3d metals in Si, and were 0.43 eV (16%) from measured ones on average, and mostly too low.", "formation_energies": "They are VASP's, all raised by 0.01 eV, which is our DFT code's difference from it on single points at a charge of +1, each with its own elements. That is because VASP's PAW files here are lighter."}, "values": {"host_band_gap_in_HSE06_eV": 3.03, "stable_charges": [1, -1], "transition_levels": [{"charges": "+1/-1", "above_valence_band_eV": 2.33, "below_conduction_band_eV": 0.7}], "formation_energy_with_fermi_level_at_valence_band_top_eV": {"+1": -0.48, "-1": 4.19}, "formation_energy_with_fermi_level_in_mid_gap_eV": 1.04, "growth_for_these_energies": {"favours_the_defect": "most", "chemical_potentials_from_elements_at_0_K_eV": {"F": -3.9, "Se": -1.7}, "in_equilibrium_with": ["the phases into which the crystal would decompose, in its place", "elemental Zn", "solid ZnSe from the Materials Project", "solid ZnF₂ from the Materials Project"]}}, "bader_charges": {"method": "Bader's partition of r²SCAN's density in our DFT code, on VASP's structures and spins, in units of e. They are usually much smaller than formal charges.", "by_the_cell's_charge": {"+1": {"guest": -0.8, "atom_that_it_replaces": -0.84, "nearest_neighbours": [{"element": "Zn", "count": 2, "mean_charge": 1.08, "in_the_perfect_crystal": 0.93}]}, "−1": {"guest": -0.82, "atom_that_it_replaces": -0.84, "nearest_neighbours": [{"element": "Zn", "count": 2, "mean_charge": 1.08, "in_the_perfect_crystal": 0.93}]}}}, "second_code": {"method": "Our DFT code repeated the stable states in r²SCAN as single points on VASP's structures and spins, with its own PAW files and its own energies of the elements. It then searched each for a lower electronic state, with the spin free and the atoms held. The structures, the band edges, any change in a larger supercell and any hydrogen-like estimate are taken from the first calculation, so those aren't checked.", "levels_above_valence_band": {"(+1/−1)": {"VASP_eV": 2.33, "dft_eV": 2.34, "difference_as_percent_of_the_gap": 0.1}}, "formation_energy_from_the_elements_in_mid_gap": {"VASP_eV": -1.17, "dft_eV": -1.16, "difference_as_percent": 1.0}, "search_by_charge": {"+1": "It found no state more than 0.05 eV lower.", "−1": "It found no state more than 0.05 eV lower."}}, "g0w0": {"method": "Our DFT code ran G₀W₀ from r²SCAN, without spin–orbit coupling, on the host's own cell, with a k-mesh of 3×3×3, and on the defect's closed shells, with the supercell's 48 sites and one k-point. A closed shell's quasiparticle gives the level with the atoms held, and our own code corrects that for the cell's size, taking its charge as a point. VASP's energy of the relaxation that follows is added where an electron leaves, and subtracted where one arrives. A level that takes several electrons at once is the mean of its steps. These levels weren't converged in the cell's size or checked against measurements, and a d or f level can depend strongly on the functional from which G₀W₀ starts.", "host's_gap_eV": 3.4, "levels": {"(+1/−1)": {"r²SCAN's_level_as_percent_of_HSE06's_gap": 77, "G₀W₀'s_level_above_its_valence_band_eV": 2.66, "as_percent_of_its_gap": 78, "steps": [{"from_charge": 1, "to_charge": 0, "G₀W₀'s_level_with_the_atoms_held_eV": 3.94, "r²SCAN's_relaxation_energy_eV": 0.82, "change_in_a_larger_supercell_eV": -0.05}, {"from_charge": -1, "to_charge": 0, "G₀W₀'s_level_with_the_atoms_held_eV": 1.49, "r²SCAN's_relaxation_energy_eV": 0.78, "change_in_a_larger_supercell_eV": -0.02}]}}}}, "HSE06": {"method": {"name": "HSE06 supercell at one k-point, with the atoms relaxed from where r²SCAN left them after a search in PBEsol, and also from where the other hybrid did, and corrected for its size, with r²SCAN's changes of energy in a larger supercell of 96 atoms", "program": "Our DFT code, after the semilocal runs in VASP 6.6.1, with our own scripts for the search, the relaxations and the size correction", "known_error": "As it's run here, 19 levels of single donors were 0.10 eV from measured ones on average, or 32% of their mean depth. It gave no value for 1 more, which may be the harder ones. The tests of the method as it's run here weren't blind: the calculation, and our rules for which values count, were refined after results on those cases had been seen, though nothing was fitted to them. With an earlier build of VASP, no larger supercell and the atoms held, a blind test missed our pass mark on 20 donors, whose depths were 0.13 eV from measured ones on average (59% of the mean depth)."}, "values": {"host_band_gap_eV": 3.03, "stable_charges": [1, -1], "transition_levels": [{"charges": "+1/-1", "above_valence_band_eV": 2.43, "below_conduction_band_eV": 0.6}]}}, "DD-RSH-CAM": {"method": {"name": "DD-RSH-CAM supercell at one k-point, with the atoms relaxed from where r²SCAN left them after a search in PBEsol, and also from where the other hybrid did, and corrected for its size, with r²SCAN's changes of energy in a larger supercell of 96 atoms", "program": "Our DFT code, after the semilocal runs in VASP 6.6.1, with our own scripts for the search, the relaxations and the size correction", "known_error": "As it's run here, 20 levels of single donors were 0.15 eV from measured ones on average, or 50% of their mean depth, and mostly too deep. The tests of the method as it's run here weren't blind: the calculation, and our rules for which values count, were refined after results on those cases had been seen, though nothing was fitted to them. With an earlier build of VASP, no larger supercell and the atoms held, a blind test missed our pass mark on 17 donors, whose depths were 0.19 eV from measured ones on average (79% of the mean depth)."}, "values": {"host_band_gap_eV": 3.71, "stable_charges": [1, -1], "transition_levels": [{"charges": "+1/-1", "above_valence_band_eV": 2.83, "below_conduction_band_eV": 0.88}]}}}, "agreement": "The functionals r²SCAN, HSE06 and DD-RSH-CAM agree that this defect can turn positive (a donor level) or negative (an acceptor level), and that it is stable at a charge of +1 and −1. A level counts here however deep it is, and needn't dope the crystal. The one level that can be compared is (+1/−1): r²SCAN, HSE06 and DD-RSH-CAM put it 77%, 80% and 76% of the way up their gaps, and differ by 4% of the gap. These results aren't independent: the hybrids start from r²SCAN's structures and spins, or from each other's, and try no other charge, and r²SCAN takes HSE06's band edges.", "formation_energy_from_the_elements_in_mid_gap": {"about": "The guest comes from its element at 0 K, and any atom that it replaces returns to its own, so no compound limits their chemical potentials. The Fermi level is in the middle of HSE06's gap, and each method has its own lowest charge there. The elements have r²SCAN's structures and magnetic orders in each method, but for weak moments and moves worth under 0.05 eV, and any change that r²SCAN found in a larger supercell is added in each. Unless it's noted otherwise, the r²SCAN and rev-vdW-DF2 values are VASP's, shifted by our DFT code's difference from it on single points in r²SCAN. The HSE06 value comes from the same code and supercells as its levels, with no dispersion forces. The rev-vdW-DF2 value comes from single points in VASP on r²SCAN's structures and spins, at each charge within 0.5 eV of the lowest in r²SCAN. HSE06's and rev-vdW-DF2's formation energies haven't been checked against measurements.", "r²SCAN": {"program": "VASP, shifted towards our DFT code", "charge": 1, "energy_eV": -1.16}, "HSE06": {"program": "our DFT code", "charge": 1, "energy_eV": -1.21, "by_charge_with_fermi_level_at_valence_band_top_eV": {"+1": -2.73, "−1": 2.14}}, "rev-vdW-DF2": {"program": "VASP, shifted towards our DFT code", "charge": 1, "energy_eV": -1.25}, "agreement": {"on_the_sign": "they agree", "spread_eV": 0.09, "spread_as_percent_of_the_mean_size": 7}}, "explaining_quantities": {"about": "These are for the first supercell, and the charges that came out stable, except those whose energy is only an estimate. Each functional relaxes from the last one's structure, and stops once it's predicted to gain under 8 meV more (16 in r²SCAN, after its first step), so distances may be a few hundredths of an Å off its own minimum, or still the last one's. One k-point can split bonds that should be equal, by as much as 6% for a soft centre in a narrow gap, and so a splitting of that size doesn't show a real distortion. A guest's move off its site may be false too. Orbitals are Kohn–Sham ones at the supercell's one k-point, which misses the band edges, and count from that functional's own valence-band top with no correction for the cell's charge, so they aren't transition levels. The nearest atoms needn't all be bonded.", "host_band_edges_on_r²SCAN's_structure_with_the_mean_potentials_aligned": {"r²SCAN": {"valence_band_top_eV": 0.0, "conduction_band_bottom_eV": 2.4}, "HSE06": {"valence_band_top_eV": -0.42, "conduction_band_bottom_eV": 2.62}}, "host_static_permittivity_in_r²SCAN_principal_values": [8.8, 8.8, 8.8], "r²SCAN": {"moments_and_shares": "within VASP's atomic spheres", "nearest_atoms_of_the_replaced_atom_Å": {"Zn": [2.42, 2.42, 2.43, 2.43]}, "by_charge": {"+1": {"nearest_atoms_Å": {"Zn": [2.07, 2.07, 2.85, 3.09]}, "guest_off_its_site_Å": 0.44, "largest_move_of_a_host_atom_Å": 0.32, "the_cell's_moment_μB": 0, "highest_filled_orbital": {"eV": -0.53, "percent_on_the_guest": 0}, "lowest_empty_orbital": {"eV": 3.11, "percent_on_the_guest": 4}}, "-1": {"nearest_atoms_Å": {"Zn": [1.98, 1.97, 2.79, 2.91]}, "guest_off_its_site_Å": 1.09, "largest_move_of_a_host_atom_Å": 0.95, "the_cell's_moment_μB": 0, "highest_filled_orbital": {"eV": 0.96, "percent_on_the_guest": 6}, "lowest_empty_orbital": {"eV": 3.65, "percent_on_the_guest": 1}}}}, "HSE06": {"moments_and_shares": "Hirshfeld's and Voronoi's, in our DFT code", "nearest_atoms_of_the_replaced_atom_Å": {"Zn": [2.42, 2.42, 2.42, 2.42]}, "by_charge": {"+1": {"nearest_atoms_Å": {"Zn": [2.06, 2.06, 2.85, 3.05]}, "guest_off_its_site_Å": 0.42, "largest_move_of_a_host_atom_Å": 0.31, "the_cell's_moment_μB": 0, "highest_filled_orbital": {"eV": -0.55, "percent_on_the_guest": 0}, "lowest_empty_orbital": {"eV": 3.81, "percent_on_the_guest": 14}}, "-1": {"nearest_atoms_Å": {"Zn": [1.96, 1.96, 2.8, 2.92]}, "guest_off_its_site_Å": 1.11, "largest_move_of_a_host_atom_Å": 0.9, "the_cell's_moment_μB": 0, "highest_filled_orbital": {"eV": 1.18, "percent_on_the_guest": 6}, "lowest_empty_orbital": {"eV": 4.32, "percent_on_the_guest": 2}}}}, "DD-RSH-CAM": {"moments_and_shares": "Hirshfeld's and Voronoi's, in our DFT code", "nearest_atoms_of_the_replaced_atom_Å": {"Zn": [2.42, 2.42, 2.42, 2.42]}, "by_charge": {"+1": {"nearest_atoms_Å": {"Zn": [2.02, 2.03, 2.76, 2.96]}, "guest_off_its_site_Å": 0.38, "largest_move_of_a_host_atom_Å": 0.26, "the_cell's_moment_μB": 0, "highest_filled_orbital": {"eV": -0.53, "percent_on_the_guest": 0}, "lowest_empty_orbital": {"eV": 4.32, "percent_on_the_guest": 15}}, "-1": {"nearest_atoms_Å": {"Zn": [1.92, 1.92, 2.78, 2.89]}, "guest_off_its_site_Å": 1.16, "largest_move_of_a_host_atom_Å": 0.79, "the_cell's_moment_μB": 0, "highest_filled_orbital": {"eV": 1.45, "percent_on_the_guest": 6}, "lowest_empty_orbital": {"eV": 4.97, "percent_on_the_guest": 2}}}}}, "structure": {"host": {"relaxed_in": "r²SCAN", "relaxed_by": "our DFT code", "cell": {"a": 5.459}, "sites": [["Zn", "4e", 0.2564, 0.2564, 0.2564], ["Se", "1a", 0, 0, 0], ["S", "3c", 0, 0.5, 0.5]], "starting_structure": "an ordered model of a disordered alloy, made by putting other elements into a structure from the Materials Project or the Crystallography Open Database and relaxing it with the learned potential PET-OMat"}, "defect_in_r²SCAN": {"supercell_vectors_Å": [[-5.459, -5.459, 5.459], [-5.459, 5.459, 5.459], [-5.459, 0.0, -10.918]], "the_16_nearest_atoms_from_the_guest_by_charge_Å": {"+1": [["Zn", -0.97, -1.24, 1.35], ["Zn", -0.96, 1.36, -1.24], ["Zn", 1.95, -1.46, -1.49], ["Zn", 2.02, 1.66, 1.64], ["S", -2.29, 0.06, -2.64], ["S", -2.3, -2.64, 0.05], ["S", -2.28, 2.76, 0.09], ["S", -2.28, 0.09, 2.76], ["S", 0.42, -2.57, 2.71], ["S", 0.39, -2.63, -2.66], ["S", 0.41, 2.71, -2.59], ["S", 0.42, 2.79, 2.78], ["S", 3.14, -2.63, 0.07], ["Zn", -3.66, -1.33, -1.34], ["S", 3.15, 0.1, -2.66], ["S", 3.15, 0.05, 2.77]], "-1": [["Zn", -0.45, -1.31, 1.41], ["Zn", -0.47, 1.42, -1.29], ["Zn", 2.61, -0.68, -0.68], ["Zn", 2.53, 1.03, 1.0], ["S", -1.69, 0.03, -2.7], ["S", -1.71, -2.73, 0.06], ["S", -1.7, 0.08, 2.8], ["S", -1.71, 2.81, 0.1], ["Zn", -3.0, -1.34, -1.33], ["S", 1.09, -2.54, -2.52], ["Zn", -3.07, 1.56, 1.58], ["S", 1.12, -2.56, 2.65], ["S", 1.18, 2.62, 2.59], ["S", 1.04, 2.7, -2.59], ["Zn", -0.3, -1.4, -3.96], ["Zn", -0.3, -3.97, -1.37]]}}}, "notes": {"on all the methods": ["Charges from +1 to −1 were calculated, in a supercell of 48 atoms whose images lie 9.5 Å apart. There, at one mean-value k-point, away from Γ, VASP relaxed 44 defect structures with PBEsol, and then, with r²SCAN, the best at each charge that the defect held. A relaxation stops, often at its first step in the second functional, once it is predicted to gain under 4 meV more in the first or 8 meV in the second (16 after its first step), and that gain is counted. One that runs out of steps may have up to 50 meV left. The size correction (after Kumagai and Oba) uses a static permittivity of 8.8. Of the structures in PBEsol, 28 began from random distortions, at charges of +1, 0 and −1. Where PBEsol left other forms near the best there, the lowest few were relaxed in r²SCAN too. Last, four in PBEsol began from the best structure of a nearby charge. That stage found no clearly lower state that is counted. Since the first supercell's size can decide between close structures, one more of them, at a charge of −1, was relaxed in r²SCAN in a larger one too. No clearly lower state came of that.", "Only the nearest neighbours are listed, so longer bonds may be left out.", "Every value leaves out spin–orbit coupling, which in r²SCAN narrows the host's gap by 0.05 eV (2%).", "The host was relaxed with its symmetry kept. On a coarser k-mesh that both codes took, VASP's gap with the supercell's PAW files differs from our DFT code's in HSE06 by −0.020 eV (−0.7%), and in DD-RSH-CAM by −0.018 eV (−0.5%).", "DD-RSH-CAM's share of exact exchange comes from the electronic permittivity in r²SCAN, and wasn't made self-consistent. Fitted to the screening in the random-phase approximation on r²SCAN's bands, its inverse range is 1.28 Å⁻¹.", "The search can still miss a lower structure. In 91 settled defects of a random sample, twelve further random starting structures at each charge that they held lowered the least energy at some Fermi level by over 0.1 eV in 11, in r²SCAN's first supercell. The median of those falls was 0.4 eV (17% of the gap), and the largest 1.9 eV. Counting unstable charges too, 27 of 424 states fell by over 0.1 eV. This record's values include no such further random structures.", "To scale any error here, 0.1 eV is 3.3% of this crystal's gap in HSE06. The tests and other runs of ours that the methods' notes cite mostly used earlier builds of the programs."], "on r²SCAN": ["Aligned by the mean electrostatic potential, HSE06's valence-band top lies 0.42 eV below r²SCAN's, and its conduction-band bottom 0.21 eV above r²SCAN's, whose gap is 2.40 eV with the supercell's settings. Unless it is said below, a deep level stays put while those edges move, so its depth changes by that edge's shift.", "With r²SCAN, VASP also relaxed the states that are stable or nearly so in a larger supercell, of 96 atoms whose images lie 13.4 Å apart, and corrected them likewise. That changed their energies by 0.00 eV at +1, −0.05 eV at 0, −0.06 eV at 0 with the electron trapped and −0.07 eV at −1. The results include those changes, while the structures and the relaxation that follows a capture are the first cell's. Any other charge takes the change of the nearest one that was repeated without a trapped carrier. Counting from the valence-band top, the first cell alone gave (+1/−1) at 2.37 eV.", "The level (+1/−1) takes more than one electron at once (negative U), and there the charge 0 lies 0.18 eV higher with its electron self-trapped (and its self-interaction taken out).", "At a charge of +1, it has 2 Zn at 2.07 Å, where Se had 4 Zn at 2.42 Å (of which 2 Zn are now 2.85 to 3.09 Å away), and lies 0.4 Å off the site. At a charge of −1, it has 2 Zn at 1.97 Å, where Se had 4 Zn at 2.42 Å (of which 2 Zn are now 2.79 to 2.91 Å away), and lies 1.1 Å off the site, and one Zn atom has moved 0.9 Å towards the defect's site.", "These energies put the crystal 8 meV per atom above its competing phases of other formulas, which is within the functional's error, so it is taken as level with them, which narrows the chemical potentials' range or fixes them.", "The following capture's numbers are only for information, and aren't settled, since one of its two states is never stable. At a charge of 0 the defect can capture a hole from the valence-band top, which frees 2.51 eV. The atoms then move, by 6.3 amu^½ Å in mass-weighted distance, and give 0.91 eV to phonons, so the emission peaks at 1.60 eV. Of that relaxation, 0.14 eV is the correction for the cell's size, mostly for the ions' polarisation beyond it. The motion and its forces are only those within the cell. By the forces that set off that motion, the phonons' mean energy is 24 meV, and so the Huang–Rhys factor is 37. That makes the band 0.35 eV wide at half its height in the cold, and 0.53 eV at 300 K. The two states' parabolas cross 0.71 eV up, which is the classical barrier to capture without light. Any error in HSE06's gap passes into these energies. This capture is at the level (+1/0), 2.51 eV above the valence-band top and 0.53 eV below the conduction-band bottom. That isn't among the levels above, since the state at a charge of 0 misses being stable by 0.18 eV where it comes nearest. In that state the electron traps itself. 36% of its orbital is on one Zn, with 22% in all on three S and 7% on one F nearby. The Zn's 3 bonds to S, of 2.27 Å, lengthen by 0.15 Å. The Zn moves 0.61 Å relative to those neighbours.", "With the Fermi level at the valence-band top, the formation energy is 2.03 eV at a charge of 0. By these runs that charge is never stable.", "F₂ is taken as no richer than at 1000 K and 1 bar, and all else is at 0 K. With the Fermi level less than 0.48 eV above the valence-band top its energy is below zero, so it would form until it had pushed the Fermi level back.", "HSE06 often makes so wide a gap too narrow, by a few tenths of an eV or, in the widest, by over 2 eV, so levels may lie further from one edge or both than is given, and one just inside the true gap may be missed. The edges' error also passes into the formation energies of charged states, and of those with a shallow or localised carrier.", "The chemical potentials rest on energies at 0 K in r²SCAN, by our DFT code, of the elements, the host and any competing phases, each relaxed within its symmetry and searched for lower magnetic states in small cells. Those phases were picked from lists of known and predicted crystals by earlier calculations and learned potentials' estimates, so one may have been missed. Unmeasured cells that seem to be only the host with a little of the guest weren't counted."], "on HSE06": ["Our DFT code then relaxed the perfect cell and five of the defect's structures in HSE06, on the same lattice. The perfect cell's atoms moved by up to 0.01 Å, which gained 0.00 eV, and the defect's structures were given the same moves beforehand. The valence-band top and the gap of 3.03 eV are HSE06's by our DFT code for the crystal's own cell, whose atoms were relaxed likewise, but on a k-mesh and with its symmetry kept. That hardly changed the gap.", "At each structure's end our DFT code searched for a lower electronic state, with the net spin free. The atoms were held in that search, so it can miss a state that is lower only once they have moved. For the states that count it found none more than 0.03 eV lower.", "At a charge of −1 the defect was also relaxed from the structure and spin that it has in DD-RSH-CAM, which gave no clearly lower state that it holds tightly.", "With r²SCAN, VASP also relaxed the states that are stable or nearly so in a larger supercell, of 96 atoms whose images lie 13.4 Å apart, and corrected them likewise. That changed their energies by 0.00 eV at +1, −0.06 eV at 0 and −0.07 eV at −1. HSE06 wasn't run in that cell, and its energies at those charges are given the same changes. Any other charge takes the change of the nearest one that was repeated without a trapped carrier. Where its own electron is spread and not trapped, that state takes the change of the one without it.", "As the Fermi level rises through the gap, the defect's charge goes from +1 to −1. (+1/−1) lies 2.43 eV above the valence-band top and 0.60 eV below the conduction-band bottom. It takes more than one electron at once (negative U), and there the charge 0 lies 0.32 eV higher.", "Counting from the valence-band top, the study from r²SCAN's energies, in the same gap, has (+1/−1) at 2.33 eV.", "At a charge of +1, it has 2 Zn at 2.06 Å, where Se had 4 Zn at 2.42 Å (of which 2 Zn are now 2.85 to 3.05 Å away), and lies 0.4 Å off the site. At a charge of −1, it has 2 Zn at 1.96 Å, where Se had 4 Zn at 2.42 Å (of which 2 Zn are now 2.80 to 2.92 Å away), and lies 1.1 Å off the site, and one Zn atom has moved 0.9 Å towards the defect's site.", "The defect's own relaxation in HSE06 gained 0.01 eV at +1, 0.01 eV at 0 and 0.02 eV at −1.", "The following capture's numbers are only for information, and aren't settled, since one of its two states isn't counted as stable. At a charge of −1 the defect can capture a hole from the valence-band top, which frees 2.11 eV. The atoms then move, by 5.5 amu^½ Å in mass-weighted distance, and give 0.85 eV to phonons, so the emission peaks at 1.26 eV. Of that relaxation, 0.12 eV is the correction for the cell's size, mostly for the ions' polarisation beyond it. The motion and its forces are only those within the cell. By the forces that set off that motion, the phonons' mean energy is 26 meV, and so the Huang–Rhys factor is 33. That makes the band 0.35 eV wide at half its height in the cold, and 0.51 eV at 300 K. The two states' parabolas cross 0.46 eV up, which is the classical barrier to capture without light. Any error in HSE06's gap passes into these energies. This capture is at the level (0/−1), 2.11 eV above the valence-band top and 0.92 eV below the conduction-band bottom. That isn't among the levels above, since the state at a charge of 0 misses being stable by 0.32 eV where it comes nearest. In that state, with one unpaired electron and 52% of the atoms' spin on two Zn, it has 2 Zn at 2.04 Å, where Se had 4 Zn at 2.42 Å (of which 2 Zn are now 2.63 to 2.66 Å away), and lies 0.7 Å off the site.", "HSE06 often makes so wide a gap too narrow, by a few tenths of an eV or, in the widest, by over 2 eV, so levels may lie further from one edge or both than is given, and one just inside the true gap may be missed."], "on DD-RSH-CAM": ["Our DFT code then relaxed the perfect cell and five of the defect's structures in DD-RSH-CAM, on the same lattice. The perfect cell's atoms moved by up to 0.01 Å, which gained 0.00 eV, and the defect's structures were given the same moves beforehand. The valence-band top and the gap of 3.71 eV are DD-RSH-CAM's by our DFT code for the crystal's own cell, whose atoms were relaxed likewise, but on a k-mesh and with its symmetry kept. That widened the gap by 0.01 eV. DD-RSH-CAM's share of exact exchange falls from 100% at short range to 18% at long range, which is the inverse of the crystal's electronic permittivity, and is half way between at 0.4 Å.", "At each structure's end our DFT code searched for a lower electronic state, with the net spin free. The atoms were held in that search, so it can miss a state that is lower only once they have moved. For the states that count it found none more than 0.03 eV lower.", "At a charge of −1 the defect was also relaxed from the structure and spin that it has in HSE06, which gave no clearly lower state that it holds tightly.", "With r²SCAN, VASP also relaxed the states that are stable or nearly so in a larger supercell, of 96 atoms whose images lie 13.4 Å apart, and corrected them likewise. That changed their energies by 0.00 eV at +1, −0.06 eV at 0 and −0.07 eV at −1. DD-RSH-CAM wasn't run in that cell, and its energies at those charges are given the same changes. Any other charge takes the change of the nearest one that was repeated without a trapped carrier. Where its own electron is spread and not trapped, that state takes the change of the one without it.", "As the Fermi level rises through the gap, the defect's charge goes from +1 to −1. (+1/−1) lies 2.83 eV above the valence-band top and 0.88 eV below the conduction-band bottom. It takes more than one electron at once (negative U), and there the charge 0 lies 0.23 eV higher.", "Counting from the valence-band top, the study from r²SCAN's energies, in HSE06's gap of 3.0 eV, has (+1/−1) at 2.33 eV. That puts (+1/−1) 0.70 eV below HSE06's conduction-band bottom.", "At a charge of +1, it has 2 Zn at 2.02 Å, where Se had 4 Zn at 2.42 Å (of which 2 Zn are now 2.76 to 2.96 Å away), and lies 0.4 Å off the site. At a charge of −1, it has 2 Zn at 1.92 Å, where Se had 4 Zn at 2.42 Å (of which 2 Zn are now 2.78 to 2.89 Å away), and lies 1.2 Å off the site, and 2 Zn atoms have moved 0.6 to 0.8 Å towards the defect's site.", "The defect's own relaxation in DD-RSH-CAM gained 0.04 eV at +1, 0.04 eV at 0 and 0.09 eV at −1.", "The following capture's numbers are only for information, and aren't settled, since one of its two states isn't counted as stable. At a charge of −1 the defect can capture a hole from the valence-band top, which frees 2.60 eV. The atoms then move, by 4.5 amu^½ Å in mass-weighted distance, and give 0.87 eV to phonons, so the emission peaks at 1.73 eV. Of that relaxation, 0.12 eV is the correction for the cell's size, mostly for the ions' polarisation beyond it. The motion and its forces are only those within the cell. By the forces that set off that motion, the phonons' mean energy is 27 meV, and so the Huang–Rhys factor is 32. That makes the band 0.36 eV wide at half its height in the cold, and 0.52 eV at 300 K. The two states' parabolas cross 0.86 eV up, which is the classical barrier to capture without light. Any error in DD-RSH-CAM's gap passes into these energies. This capture is at the level (0/−1), 2.60 eV above the valence-band top and 1.10 eV below the conduction-band bottom. That isn't among the levels above, since the state at a charge of 0 misses being stable by 0.23 eV where it comes nearest. In that state, with one unpaired electron and 53% of the atoms' spin on two Zn, it has 3 Zn at 1.99 to 2.60 Å, where Se had 4 Zn at 2.42 Å (of which 1 Zn is now 2.62 Å away), and lies 0.7 Å off the site."]}, "run_times": ["HSE06 single point, with a search for lower states, in our DFT code, 2 runs (48 atoms): 351 to 503 s each on 8 vCPUs (Intel Xeon).", "HSE06 relaxation, with a search for lower states, in our DFT code, 6 runs (48 atoms): 136 to 1,311 s each on 8 vCPUs (AMD EPYC, Intel Xeon).", "HSE06 band edges of the host in our DFT code, 2 runs (8 atoms): 14 to 27 s each on 16 vCPUs (AMD EPYC, Intel Xeon).", "HSE06 relaxation of the host's own cell in our DFT code (8 atoms): 12 s on 8 vCPUs (AMD EPYC).", "DD-RSH-CAM single point, with a search for lower states, in our DFT code, 2 runs (48 atoms): 513 to 996 s each on 8 vCPUs (Intel Xeon).", "DD-RSH-CAM relaxation, with a search for lower states, in our DFT code, 6 runs (48 atoms): 238 to 2,741 s each on 8 vCPUs (AMD EPYC, Intel Xeon).", "DD-RSH-CAM band edges of the host in our DFT code, 2 runs (8 atoms): 21 to 25 s each on 16 vCPUs (AMD EPYC).", "DD-RSH-CAM relaxation of the host's own cell in our DFT code (8 atoms): 11 s on 8 vCPUs (AMD EPYC).", "HSE06 single point of a reference in our DFT code, 2 runs (2 to 3 atoms): 5 to 26 s each on 8 vCPUs (AMD EPYC).", "r²SCAN single point, with a search for lower states, in our DFT code, 3 runs (48 atoms): 55 to 119 s each on 8 vCPUs (Intel Xeon).", "r²SCAN single point of a reference in our DFT code, 2 runs (2 to 3 atoms): 5 to 14 s each on 8 vCPUs (AMD EPYC, Intel Xeon).", "G₀W₀ of the host in our DFT code (8 atoms): 11 s on 16 vCPUs (AMD EPYC).", "G₀W₀ of a doped supercell in our DFT code, 2 runs (48 atoms): 130 to 133 s each on 16 vCPUs (AMD EPYC)."]}